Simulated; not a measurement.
{"formula": "TlCu2SnCl8", "space_group": "P-1", "property": "electric field gradients and quadrupole couplings", "method": {"name": "r²SCAN+U+rVV10 (U = 3 eV on Cu)", "program": "dft", "known_error": "In our tests on 74 crystals, none a known magnet or with a U, 83 quadrupole couplings lay typically 10% from the measured ones, but small ones can be far off, and in four salts with nearly degenerate d orbitals Fe's Mössbauer splittings were mostly 1.6 to 3 times too large."}, "notes": ["The gradients are for atoms at rest. Vzz is the tensor's principal value of largest size. A coupling is the size of eQVzz/h, for the isotope's tabulated quadrupole moment Q (Stone, IAEA, INDC(NDS)-0833, 2021). A site's number counts its element's sites in the structure's order.", "Spin–orbit coupling is left out, which can move the gradients at and beside Tl and Sn. In our tests it moved some heavy elements' by next to nothing, and Bi's in Bi₂Se₃ by over half.", "We haven't compared a gradient at Tl with measurement, so the known error doesn't cover it.", "The gradients are those of the magnetic state, whose order, uneven filling of the orbitals or slight distortion can give a site a gradient or an asymmetry that the structure's symmetry forbids. Where it makes a site's atoms differ, the largest is given. An NQR line leaves out the hyperfine field of that order, which would split it.", "The remaining notes are on the crystal's structure and ground state.", "In our tests on five chlorides and bromides, the gap in r²SCAN with a U was up to 1.5 eV too narrow.", "r²SCAN+U+rVV10 can choose the wrong magnetic order, or give one to a crystal that really has none.", "Where Cu is beyond divalent, the gap and the moments can be false: r²SCAN with a U gave both to LaCuO₃, whose films are paramagnetic metals (Wang et al., arXiv:2504.07369, 2025)."], "caution": "Some of these results are doubtful; see the notes after them.", "values": {"sites": {"Tl": {"Vzz_1e21_V_per_m2": -10.5, "asymmetry": 0.19}, "Cu": {"Vzz_1e21_V_per_m2": -7.0, "asymmetry": 0.43, "Vzz_axis": "at 79° to its shortest bond (to Cl)", "isotope": "63Cu", "quadrupole_coupling_size_MHz": 37.2, "highest_NQR_line_MHz": 19.2}, "Sn": {"Vzz_1e21_V_per_m2": -10.2, "asymmetry": 0.41}, "Cl1": {"Vzz_1e21_V_per_m2": 13.8, "asymmetry": 0.42, "isotope": "35Cl", "quadrupole_coupling_size_MHz": 27.3, "highest_NQR_line_MHz": 14.1}, "Cl2": {"Vzz_1e21_V_per_m2": 20.1, "asymmetry": 0.12, "isotope": "35Cl", "quadrupole_coupling_size_MHz": 39.8, "highest_NQR_line_MHz": 19.9}, "Cl3": {"Vzz_1e21_V_per_m2": -14.7, "asymmetry": 0.95, "isotope": "35Cl", "quadrupole_coupling_size_MHz": 29.1, "highest_NQR_line_MHz": 16.6}, "Cl4": {"Vzz_1e21_V_per_m2": 10.3, "asymmetry": 0.9, "isotope": "35Cl", "quadrupole_coupling_size_MHz": 20.3, "highest_NQR_line_MHz": 11.4}}}, "structure": {"cell": {"a": 6.068, "b": 6.444, "c": 8.266, "alpha": 73.58, "beta": 80.11, "gamma": 84.67}, "sites": [["Tl", "1a", 0, 0, 0], ["Cu", "2i", 0.4778, 0.5235, 0.8164], ["Sn", "1g", 0, 0.5, 0.5], ["Cl", "2i", 0.0855, 0.5228, 0.7805], ["Cl", "2i", 0.1659, 0.8388, 0.3595], ["Cl", "2i", 0.3619, 0.2998, 0.4499], ["Cl", "2i", 0.5123, 0.7685, 0.9635]], "relaxed_in": "r²SCAN+U+rVV10 (U = 3 eV on Cu)", "starting_structure": "a calculated one from the Alexandria database"}, "ground_state": {"method": "r²SCAN+U+rVV10", "program": "dft", "energy_above_hull_meV_per_atom": 47, "magnetic_order": "antiferromagnetic"}, "notes_on_the_results": {"notes": ["By Löwdin's projections, Cu's d orbitals hold 9.65 electrons, and dxy + dx²−y² − (dxz + dyz)/2 − dz² is −0.29, with z along the axis of Vzz. These counts move charge from anions to cations, so they compare only between sites with like neighbours, and to about 0.03 electron. A positive imbalance makes Vzz more positive, but uneven p orbitals, which aren't counted, often outweigh it.", "Where the asymmetry is near 1, Vzz's sign and axis say little.", "The remaining notes are on the crystal's structure and ground state.", "The electrons with a U may settle in several states, and this is the lowest that a search found in this cell."]}, "run_times": {"this_property": ["r²SCAN+U+rVV10 single point with electric field gradients (24 atoms, 72 k-points, spin-polarised): 2.2 min on 16 vCPUs (Intel Xeon).", "r²SCAN+U+rVV10 single point (24 atoms, 72 k-points, spin-polarised): 2.2 min on 16 vCPUs (Intel Xeon).", "Together these used 71 vCPU-minutes."]}}